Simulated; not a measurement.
{"formula": "KBe4(BO3)3", "space_group": "P2/c", "property": "relaxed structure and formation energy", "method": {"name": "r²SCAN", "program": "dft", "known_error": "On oxides and halides in our tests, it missed measured formation enthalpies by 0.07 eV per atom and volumes by 1% on average. Its competing phases and elements may have used any of our builds. Put on one zero, their energies agreed within 0.13 meV per atom in nine of ten, but about one magnetic run in fifty ended in another state."}, "notes": ["A learned potential took the relaxation's first steps, and DFT finished it. No distortion of lower symmetry was looked for, except any that an order of spins or orbitals brings, so the crystal may be unstable against one.", "The hull is built from a list of measured and predicted phases of these elements, in the same method. Most of those were relaxed by a learned potential and then loosely by DFT, which in a few left the potential's cell as it was.", "A label such as Be1 counts that element's sites, in the structure's order.", "The formation energy is relative to bcc K, hcp Be, α-rhombohedral B and O₂ molecules.", "Our list of phases has no other structure of this formula, so none was compared.", "The gap in r²SCAN is typically 20 to 30% too narrow, by our tests."], "structure": {"cell": {"a": 6.058, "b": 4.45, "c": 11.507, "beta": 90.06}, "sites": [["K", "2e", 0, 0.2406, 0.25], ["Be", "4g", 0.2305, 0.3243, 0.5611], ["Be", "4g", 0.4798, 0.1609, 0.1271], ["B", "2f", 0.5, 0.663, 0.25], ["B", "4g", 0.1923, 0.1541, 0.9611], ["O", "2f", 0.5, 0.3528, 0.25], ["O", "4g", 0.0166, 0.2484, 0.9009], ["O", "4g", 0.287, 0.1305, 0.4415], ["O", "4g", 0.2894, 0.3224, 0.0492], ["O", "4g", 0.4002, 0.1821, 0.6617]], "relaxed_in": "r²SCAN", "before_relaxation": {"source": "a measured one from the Crystallography Open Database", "space_group": "P2/c", "cell": {"a": 6.065, "b": 4.463, "c": 11.55, "beta": 90.08}, "sites": [["K", "2e", 0, 0.2404, 0.25], ["Be", "4g", 0.2304, 0.325, 0.5611], ["Be", "4g", 0.4801, 0.1607, 0.1271], ["B", "2f", 0.5, 0.6622, 0.25], ["B", "4g", 0.1923, 0.1542, 0.9609], ["O", "2f", 0.5, 0.3522, 0.25], ["O", "4g", 0.0171, 0.2487, 0.9006], ["O", "4g", 0.2868, 0.1307, 0.4417], ["O", "4g", 0.2888, 0.3216, 0.0494], ["O", "4g", 0.4008, 0.1834, 0.6616]]}}, "values": {"formation_energy_eV_per_atom": -2.779, "energy_above_hull_meV_per_atom": 0, "cohesive_energy_eV_per_atom": 6.32, "band_gap_eV": 6.46, "gap_is_direct": false, "least_direct_gap_eV": 6.85, "density_g_per_cm3": 2.69, "volume_Å3_per_atom": 9.12, "magnetic_order": "none", "dimensions_of_bonding": 3, "is_polar": false, "nearest_neighbours_Å": {"B–O": 1.34, "Be–O": 1.6, "K–O": 2.79}, "neighbours": {"K": "12 O at 2.79 to 3.23 Å and 4 Be (2 at 3.23 and 2 at 3.25 Å) [2 more O at 3.68 Å]", "Be1 and Be2": "4 O at 1.60 to 1.67 Å [BeO₄ tetrahedron, angles 104 to 116°]", "B1 and B2": "3 O at 1.34 to 1.41 Å", "O1": "1 B at 1.38 Å, 2 Be at 1.66 Å and 2 K at 3.07 Å", "O2": "1 B at 1.34 Å, 1 Be at 1.60 Å and 2 K at 2.79 and 2.86 Å", "O3 and O4": "1 B at 1.39 to 1.41 Å, 2 Be at 1.62 to 1.66 Å and 1 K at 2.85 to 2.92 Å", "O5": "1 B at 1.37 Å, 2 Be at 1.65 and 1.67 Å and 1 K at 3.23 Å"}, "shortest_distances_of_other_pairs_Å": {"Be–Be": 2.74, "K–B": 3.21}, "lowest_mixture_of_other_formulas": [{"formula": "BeO", "space_group": "P6_3mc", "share_of_atoms": 0.471, "formation_energy_eV_per_atom": -2.978, "structure_is_from": "the Materials Project"}, {"formula": "K5B19O31", "space_group": "C2/c", "share_of_atoms": 0.359, "formation_energy_eV_per_atom": -2.596, "structure_is_from": "the Materials Project"}, {"formula": "K2B4O7", "space_group": "P-1", "share_of_atoms": 0.17, "formation_energy_eV_per_atom": -2.569, "structure_is_from": "the Materials Project"}], "energy_above_that_mixture_meV_per_atom": -8}, "measured": ["Measured at an unlisted temperature: a = 6.065 Å, b = 4.463 Å, c = 11.550 Å and β = 90.08° (Wang et al., CrystEngComm, 2014; COD 7214428). The relaxed volume is 0.8% smaller. In the measured cell, the relaxed fractional coordinates put every atom within 0.01 Å of its measured place.", "Measured: volume 9.20 Å³/atom (293 K, diffraction)."], "notes_on_the_results": {"notes": ["Through its 4 O, Be1 shares corners with 3 Be (Be–O–Be 111 to 123°) and 4 B. Through its 4 O, Be2 shares corners with 4 Be (Be–O–Be 111 to 123°) and 4 B. Through its 3 O, B1 shares corners with 6 Be. Through its 3 O, B2 shares corners with 5 Be. That count leaves out K.", "The relaxed crystal is itself among the listed phases, and the Materials Project or the COD lists a sample in its space group.", "No moments survive from a start with parallel spins.", "The band gap is indirect, from the zone-boundary point k = (0.5, 0.5, 0) to Γ. The least direct gap lies at Γ. Here k is in the reciprocal axes of the conventional cell."]}, "run_times": {"relaxation_and_ground_state": ["The learned potential PET-MAD, first guess at the structure, which DFT may not use (34 atoms): 14 s on 4 vCPUs (Intel Xeon).", "r²SCAN single point, 2 runs (34 atoms): 8 s (126 k-points) and 10 s (36 k-points, spin-polarised) on 16 vCPUs (AMD EPYC).", "r²SCAN relaxation (34 atoms, 36 k-points, 5 steps): 8 s on 16 vCPUs (AMD EPYC).", "r²SCAN single point with band energies, 2 runs (34 atoms, 36 k-points): 8 s (bands at 27 k-points) and 15 s (bands at 71 k-points) on 16 vCPUs (AMD EPYC).", "Together these used 14 vCPU-minutes."]}}